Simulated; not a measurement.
{"material": "amorphous B₀.₈Ti₀.₂O₁.₃₇N₀.₁₅ on Si", "family": "amorphous insulators on silicon, germanium and other cubic channels", "design": {"channel": "Si", "host": "B", "guest": "Ti", "share": 0.2, "nitrogen": 0.1}, "what": "one periodic stack of amorphous B₀.₈Ti₀.₂O₁.₃₇N₀.₁₅ and Si(001), with two interfaces", "formula": "Ti11B44N10O89Si88", "method": "A stack is periodic, with two abrupt interfaces on Si(001), and has no native oxide, interlayer, hydrogen or fixed charge. The insulator has just enough extra anions to take the electrons of the faces' cut bonds. The insulator was melted and quenched between the faces by the learned potential PET-MAD, with every mass set to 25 u, under restraints that keep the channel whole, its back bonds free of anions, the anions apart and the film unpolarised. Then r²SCAN relaxed it for up to about eight steps at one k-point, with the channel's inner planes held, and lined up the two sides by the potentials at their atoms. The insulator's edges are medians over 6 cells of the glass alone, which PET-MAD quenched and r²SCAN relaxed. They are from PBE0 with 1/ε∞ of exact exchange, in one snapshot of PET-MAD's zero-point and 300 K vibrations. The channel's edges are HSE06's at r²SCAN's lattice, with the valence edge raised as spin–orbit coupling raises r²SCAN's. The code is our DFT code, but for the channel's lattice and spin–orbit shift and the glass's ε∞, which are VASP's.", "check_against_measurements": {"summary": "This method failed its check, against internal photoemission from one group on 12 channels and photoemission from seven groups on silicon. Between channels, a change in the insulator's conduction edge over the channel's valence edge was 0.68 eV off (root mean square), where 0.5 was allowed and predicting no change gives 0.70. A change of insulator was 0.69 eV off for electrons, against 0.64, and 0.87 for holes, against 0.92. Without silica, both were about twice as far off as predicting no change. Against internal photoemission, the conduction edges of insulators other than silica lay 0.5 eV too low on silicon, on average, and 0.5 eV too high on germanium. Barriers for holes were 0.7 eV too high on average, and Al₂O₃'s and HfO₂'s on silicon 0.9 to 2.3 eV too high. Nine of the alloy channels weren't compared, SiGe among them. The channel's gap, which the barrier for electrons subtracts, is unchecked, as are the density, the permittivity and the bonds.", "properties": {}}, "caveats": ["The potential feels no long-range field, and it sets where the ions near the interface end up, and so the interface's dipole. Melting eight pairs again in r²SCAN moved their mean barriers by up to 0.7 eV, and the standard errors leave that out.", "A stack has a gap if r²SCAN gives it over 0.3 eV at its one k-point. The others are averaged in, and the mean is unsound if they are the majority.", "By our own rule, a cell is partly crystallised if its cations' strongest Bragg peak is over half a perfect crystal's. Glassy ones have 0.15 to 0.4 of it, and some lie between.", "The hybrid's gaps of these glasses can miss those of real films by about 2 eV either way. Silica's is 9.9 eV against a measured 8.9 (Afanas'ev and Stesmans, 2000)."], "this_stack": {"electron_barrier_ev": 1.349, "hole_barrier_ev": 4.318, "r2scan_gap_at_one_k_point_ev": 0.127}, "mean_of_all_stacks": {"electron_barrier_ev": 1.487, "hole_barrier_ev": 4.179, "percent_with_a_gap": 60.0}, "partly_crystallised": false, "strongest_bragg_peak_of_the_cations": 0.142, "mean_atom_of_the_channel_faces": {"bonds_to_insulator_anions": 2.0, "bonds_to_insulator_cations": 0.062, "bonds_along_the_face": 0.0, "share_with_under_four_bonds": 0.062}, "largest_force_left_ev_angstrom": 0.149, "quench_ps": 13.8, "structure_from_learned_potential": {"lattice_angstrom": [[10.88, 0.0, 0.0], [0.0, 10.88, 0.0], [0.0, 0.0, 32.951]], "sites_fractional": [["Si", 0.0173, 0.0214, 0.4127], ["Si", 0.2412, 0.2419, 0.4068], ["Si", 0.0225, 0.5128, 0.41], ["Si", 0.2254, 0.721, 0.4122], ["Si", 0.5136, 0.0148, 0.4188], ["Si", 0.7243, 0.2196, 0.4141], ["Si", 0.4405, 0.4518, 0.4156], ["Si", 0.7868, 0.7834, 0.4134], ["Si", 0.1231, 0.3733, 0.3672], ["Si", 0.38, 0.118, 0.3714], ["Si", 0.1286, 0.8766, 0.3731], ["Si", 0.3697, 0.6144, 0.3729], ["Si", 0.6118, 0.368, 0.3764], ["Si", 0.8724, 0.1246, 0.3716], ["Si", 0.6253, 0.8776, 0.3755], ["Si", 0.8756, 0.6261, 0.3728], ["Si", 0.9944, 0.2483, 0.3293], ["Si", 0.2525, 0.9973, 0.3305], ["Si", 0.0002, 0.7521, 0.3309], ["Si", 0.249, 0.4995, 0.3283], ["Si", 0.4985, 0.2483, 0.3303], ["Si", 0.7488, 0.9967, 0.3308], ["Si", 0.5008, 0.7472, 0.3334], ["Si", 0.7436, 0.4972, 0.3336], ["Si", 0.125, 0.125, 0.2889], ["Si", 0.375, 0.375, 0.2889], ["Si", 0.125, 0.625, 0.2889], ["Si", 0.375, 0.875, 0.2889], ["Si", 0.625, 0.125, 0.2889], ["Si", 0.875, 0.375, 0.2889], ["Si", 0.625, 0.625, 0.2889], ["Si", 0.875, 0.875, 0.2889], ["Si", 0.0, 0.0, 0.2476], ["Si", 0.25, 0.25, 0.2476], ["Si", 0.0, 0.5, 0.2476], ["Si", 0.25, 0.75, 0.2476], ["Si", 0.5, 0.0, 0.2476], ["Si", 0.75, 0.25, 0.2476], ["Si", 0.5, 0.5, 0.2476], ["Si", 0.75, 0.75, 0.2476], ["Si", 0.125, 0.375, 0.2064], ["Si", 0.375, 0.125, 0.2064], ["Si", 0.125, 0.875, 0.2064], ["Si", 0.375, 0.625, 0.2064], ["Si", 0.625, 0.375, 0.2064], ["Si", 0.875, 0.125, 0.2064], ["Si", 0.625, 0.875, 0.2064], ["Si", 0.875, 0.625, 0.2064], ["Si", 0.0, 0.25, 0.1651], ["Si", 0.25, 0.0, 0.1651], ["Si", 0.0, 0.75, 0.1651], ["Si", 0.25, 0.5, 0.1651], ["Si", 0.5, 0.25, 0.1651], ["Si", 0.75, 0.0, 0.1651], ["Si", 0.5, 0.75, 0.1651], ["Si", 0.75, 0.5, 0.1651], ["Si", 0.125, 0.125, 0.1238], ["Si", 0.375, 0.375, 0.1238], ["Si", 0.125, 0.625, 0.1238], ["Si", 0.375, 0.875, 0.1238], ["Si", 0.625, 0.125, 0.1238], ["Si", 0.875, 0.375, 0.1238], ["Si", 0.625, 0.625, 0.1238], ["Si", 0.875, 0.875, 0.1238], ["Si", 0.9977, 0.0047, 0.0826], ["Si", 0.2503, 0.2476, 0.0821], ["Si", 0.9998, 0.5013, 0.0828], ["Si", 0.2477, 0.7489, 0.0841], ["Si", 0.5063, 0.9978, 0.0814], ["Si", 0.7491, 0.2474, 0.0812], ["Si", 0.5029, 0.4955, 0.0839], ["Si", 0.7507, 0.7498, 0.0833], ["Si", 0.1144, 0.3693, 0.0412], ["Si", 0.376, 0.1209, 0.0413], ["Si", 0.1254, 0.8772, 0.0448], ["Si", 0.3766, 0.6227, 0.0451], ["Si", 0.6202, 0.3713, 0.0408], ["Si", 0.8686, 0.1191, 0.0388], ["Si", 0.6349, 0.8713, 0.0394], ["Si", 0.8791, 0.6306, 0.043], ["Si", 0.0046, 0.2331, 0.9981], ["Si", 0.2769, 0.9656, 0.0037], ["Si", 0.9918, 0.771, 0.0026], ["Si", 0.2791, 0.4654, 0.0114], ["Si", 0.4771, 0.2615, 0.9988], ["Si", 0.7845, 0.9617, 0.9944], ["Si", 0.4842, 0.7597, 0.0037], ["Si", 0.7515, 0.5032, 0.0053], ["O", 0.7062, 0.8821, 0.5833], ["B", 0.8706, 0.3758, 0.4675], ["B", 0.305, 0.949, 0.5497], ["O", 0.7096, 0.0221, 0.9558], ["O", 0.5433, 0.3838, 0.7496], ["N", 0.4357, 0.9458, 0.4545], ["O", 0.3244, 0.3596, 0.836], ["O", 0.0043, 0.0208, 0.4665], ["B", 0.9659, 0.5554, 0.6631], ["Ti", 0.9073, 0.8543, 0.4813], ["O", 0.1701, 0.9372, 0.7184], ["O", 0.6845, 0.6175, 0.7571], ["O", 0.8099, 0.8395, 0.6638], ["O", 0.1252, 0.614, 0.4263], ["O", 0.031, 0.286, 0.8775], ["N", 0.8938, 0.8655, 0.9806], ["O", 0.044, 0.3089, 0.6824], ["O", 0.2581, 0.903, 0.8069], ["O", 0.849, 0.4106, 0.5069], ["O", 0.0285, 0.604, 0.9167], ["Ti", 0.195, 0.7292, 0.5136], ["O", 0.7712, 0.0236, 0.6992], ["B", 0.5313, 0.9873, 0.7484], ["O", 0.8521, 0.1257, 0.569], ["O", 0.8483, 0.4022, 0.9865], ["O", 0.0019, 0.9048, 0.7829], ["O", 0.0271, 0.4768, 0.6375], ["O", 0.5393, 0.1089, 0.7387], ["O", 0.1079, 0.9001, 0.651], ["B", 0.3823, 0.8167, 0.6043], ["B", 0.5173, 0.4702, 0.4947], ["B", 0.3812, 0.9236, 0.8037], ["Ti", 0.6701, 0.4598, 0.7751], ["O", 0.7775, 0.7562, 0.4629], ["O", 0.7279, 0.5173, 0.5546], ["O", 0.8988, 0.8892, 0.4223], ["B", 0.7189, 0.64, 0.5595], ["B", 0.9665, 0.6549, 0.8856], ["B", 0.5645, 0.6388, 0.6722], ["N", 0.694, 0.1954, 0.6191], ["O", 0.9347, 0.1895, 0.8217], ["B", 0.1115, 0.9757, 0.6843], ["O", 0.6892, 0.6188, 0.675], ["O", 0.0064, 0.749, 0.8598], ["O", 0.5001, 0.8562, 0.6016], ["O", 0.8444, 0.7703, 0.8074], ["O", 0.7941, 0.3933, 0.9168], ["O", 0.49, 0.3726, 0.8823], ["O", 0.504, 0.6955, 0.959], ["O", 0.2644, 0.5783, 0.5172], ["N", 0.059, 0.0232, 0.5628], ["O", 0.481, 0.209, 0.8358], ["B", 0.9474, 0.2884, 0.847], ["B", 0.0161, 0.1943, 0.6998], ["O", 0.1189, 0.1674, 0.5077], ["O", 0.3015, 0.4966, 0.6265], ["B", 0.8925, 0.7242, 0.8414], ["O", 0.8296, 0.8446, 0.7414], ["O", 0.519, 0.1951, 0.957], ["O", 0.6296, 0.9098, 0.7408], ["O", 0.277, 0.7739, 0.4565], ["Ti", 0.4748, 0.2554, 0.7236], ["N", 0.9674, 0.2713, 0.9483], ["Ti", 0.9776, 0.4099, 0.7414], ["O", 0.4274, 0.942, 0.7657], ["O", 0.1826, 0.5181, 0.8259], ["N", 0.8429, 0.6327, 0.8701], ["B", 0.8674, 0.3592, 0.9474], ["B", 0.7377, 0.4517, 0.5196], ["O", 0.2731, 0.0701, 0.5454], ["B", 0.8964, 0.8417, 0.7778], ["O", 0.3926, 0.771, 0.8798], ["N", 0.1334, 0.1478, 0.4313], ["O", 0.5655, 0.552, 0.909], ["O", 0.8118, 0.3726, 0.7602], ["O", 0.6826, 0.2273, 0.8104], ["O", 0.9315, 0.6645, 0.6458], ["O", 0.2423, 0.999, 0.9561], ["O", 0.3745, 0.3728, 0.9883], ["Ti", 0.5893, 0.0777, 0.9232], ["O", 0.8451, 0.0349, 0.6322], ["B", 0.6087, 0.2292, 0.6434], ["B", 0.1178, 0.4683, 0.7934], ["B", 0.8062, 0.9702, 0.6646], ["O", 0.0545, 0.0891, 0.6823], ["O", 0.6254, 0.1164, 0.4318], ["B", 0.6074, 0.8075, 0.5873], ["O", 0.2948, 0.9045, 0.5908], ["O", 0.949, 0.5306, 0.7027], ["O", 0.1321, 0.7472, 0.5649], ["B", 0.1221, 0.6663, 0.9362], ["Ti", 0.1503, 0.9747, 0.7719], ["O", 0.6375, 0.4349, 0.4951], ["N", 0.3529, 0.5493, 0.876], ["B", 0.8853, 0.7745, 0.6378], ["O", 0.2321, 0.6913, 0.9192], ["B", 0.0812, 0.3672, 0.6467], ["O", 0.1002, 0.7009, 0.9751], ["O", 0.9613, 0.4382, 0.4477], ["O", 0.6816, 0.5784, 0.9694], ["O", 0.3822, 0.8635, 0.9957], ["Ti", 0.0958, 0.8778, 0.5962], ["O", 0.5265, 0.7307, 0.6983], ["O", 0.1266, 0.1404, 0.9176], ["O", 0.8046, 0.282, 0.4508], ["O", 0.2606, 0.4071, 0.5617], ["O", 0.0096, 0.5256, 0.7817], ["Ti", 0.826, 0.1946, 0.7803], ["B", 0.6076, 0.19, 0.8405], ["B", 0.3225, 0.4816, 0.5348], ["O", 0.7861, 0.0406, 0.7701], ["O", 0.4441, 0.455, 0.5278], ["B", 0.1595, 0.0907, 0.9535], ["B", 0.7918, 0.1222, 0.6069], ["B", 0.4668, 0.4947, 0.8892], ["O", 0.6505, 0.1413, 0.8763], ["O", 0.6471, 0.4845, 0.8287], ["B", 0.0915, 0.1195, 0.4708], ["N", 0.1382, 0.3628, 0.7682], ["O", 0.8106, 0.7195, 0.5479], ["B", 0.8179, 0.8368, 0.5665], ["B", 0.2117, 0.2543, 0.7619], ["O", 0.4559, 0.9321, 0.8371], ["O", 0.9521, 0.2111, 0.7348], ["O", 0.4889, 0.5706, 0.6486], ["O", 0.8702, 0.9292, 0.5368], ["O", 0.3402, 0.7083, 0.6184], ["B", 0.3223, 0.675, 0.8909], ["B", 0.2837, 0.4761, 0.8459], ["O", 0.3159, 0.2587, 0.7376], ["N", 0.3182, 0.8632, 0.5179], ["B", 0.5839, 0.6088, 0.9458], ["O", 0.117, 0.1329, 0.9903], ["O", 0.1713, 0.3258, 0.6219], ["O", 0.5229, 0.2628, 0.6683], ["B", 0.9266, 0.0343, 0.5563], ["O", 0.3379, 0.3444, 0.4288], ["B", 0.4434, 0.885, 0.8755], ["B", 0.1497, 0.0918, 0.5399], ["B", 0.7558, 0.9632, 0.7373], ["Ti", 0.6879, 0.7307, 0.7181], ["Ti", 0.7655, 0.4793, 0.8687], ["B", 0.43, 0.3121, 0.8513], ["B", 0.2451, 0.412, 0.6023], ["B", 0.3541, 0.8738, 0.4746], ["O", 0.1747, 0.1397, 0.7753], ["O", 0.0377, 0.7679, 0.4895], ["O", 0.4937, 0.9484, 0.9075], ["O", 0.8781, 0.3905, 0.8414], ["O", 0.6142, 0.6849, 0.5781], ["O", 0.4735, 0.5159, 0.4589], ["B", 0.3794, 0.5931, 0.6305], ["O", 0.9176, 0.8288, 0.6003], ["B", 0.0398, 0.2314, 0.914]]}, "structure_after_r2scan": {"lattice_angstrom": [[10.88, 0.0, 0.0], [0.0, 10.88, 0.0], [0.0, 0.0, 32.951]], "sites_fractional": [["Si", 0.0143, 0.0197, 0.4112], ["Si", 0.2416, 0.2447, 0.4037], ["Si", 0.0225, 0.5135, 0.4084], ["Si", 0.2233, 0.7212, 0.4122], ["Si", 0.514, 0.0167, 0.4157], ["Si", 0.7231, 0.2218, 0.4136], ["Si", 0.4387, 0.4545, 0.4133], ["Si", 0.7882, 0.7854, 0.4126], ["Si", 0.1227, 0.3766, 0.3656], ["Si", 0.38, 0.1191, 0.37], ["Si", 0.1285, 0.8766, 0.3729], ["Si", 0.3685, 0.618, 0.3721], ["Si", 0.612, 0.3705, 0.3762], ["Si", 0.8717, 0.1271, 0.3714], ["Si", 0.6269, 0.8776, 0.3748], ["Si", 0.8753, 0.6274, 0.3725], ["Si", 0.9944, 0.2488, 0.3288], ["Si", 0.2523, 0.9971, 0.33], ["Si", 0.0008, 0.7524, 0.3306], ["Si", 0.2497, 0.5013, 0.3275], ["Si", 0.4992, 0.2493, 0.3297], ["Si", 0.7498, 0.9975, 0.3303], ["Si", 0.5015, 0.7483, 0.3327], ["Si", 0.744, 0.4978, 0.3332], ["Si", 0.125, 0.125, 0.2889], ["Si", 0.375, 0.375, 0.2889], ["Si", 0.125, 0.625, 0.2889], ["Si", 0.375, 0.875, 0.2889], ["Si", 0.625, 0.125, 0.2889], ["Si", 0.875, 0.375, 0.2889], ["Si", 0.625, 0.625, 0.2889], ["Si", 0.875, 0.875, 0.2889], ["Si", 0.0, 0.0, 0.2476], ["Si", 0.25, 0.25, 0.2476], ["Si", 0.0, 0.5, 0.2476], ["Si", 0.25, 0.75, 0.2476], ["Si", 0.5, 0.0, 0.2476], ["Si", 0.75, 0.25, 0.2476], ["Si", 0.5, 0.5, 0.2476], ["Si", 0.75, 0.75, 0.2476], ["Si", 0.125, 0.375, 0.2064], ["Si", 0.375, 0.125, 0.2064], ["Si", 0.125, 0.875, 0.2064], ["Si", 0.375, 0.625, 0.2064], ["Si", 0.625, 0.375, 0.2064], ["Si", 0.875, 0.125, 0.2064], ["Si", 0.625, 0.875, 0.2064], ["Si", 0.875, 0.625, 0.2064], ["Si", 0.0, 0.25, 0.1651], ["Si", 0.25, 0.0, 0.1651], ["Si", 0.0, 0.75, 0.1651], ["Si", 0.25, 0.5, 0.1651], ["Si", 0.5, 0.25, 0.1651], ["Si", 0.75, 0.0, 0.1651], ["Si", 0.5, 0.75, 0.1651], ["Si", 0.75, 0.5, 0.1651], ["Si", 0.125, 0.125, 0.1238], ["Si", 0.375, 0.375, 0.1238], ["Si", 0.125, 0.625, 0.1238], ["Si", 0.375, 0.875, 0.1238], ["Si", 0.625, 0.125, 0.1238], ["Si", 0.875, 0.375, 0.1238], ["Si", 0.625, 0.625, 0.1238], ["Si", 0.875, 0.875, 0.1238], ["Si", 0.9981, 0.0061, 0.0821], ["Si", 0.2511, 0.2474, 0.082], ["Si", 0.9992, 0.502, 0.083], ["Si", 0.2468, 0.7507, 0.0839], ["Si", 0.507, 0.9973, 0.0813], ["Si", 0.7494, 0.2481, 0.0807], ["Si", 0.5029, 0.4956, 0.0837], ["Si", 0.7524, 0.7484, 0.0826], ["Si", 0.1121, 0.3694, 0.0411], ["Si", 0.3768, 0.1212, 0.0409], ["Si", 0.1262, 0.8795, 0.0436], ["Si", 0.3779, 0.6265, 0.0448], ["Si", 0.6215, 0.3744, 0.04], ["Si", 0.8685, 0.1211, 0.0371], ["Si", 0.6365, 0.8725, 0.0387], ["Si", 0.8832, 0.6308, 0.0415], ["Si", 0.0062, 0.2347, 0.9966], ["Si", 0.2786, 0.9676, 0.0027], ["Si", 0.9942, 0.7735, 0.001], ["Si", 0.2825, 0.4621, 0.015], ["Si", 0.4767, 0.2646, 0.9993], ["Si", 0.7865, 0.9616, 0.9937], ["Si", 0.4857, 0.763, 0.0031], ["Si", 0.7541, 0.5051, 0.0041], ["O", 0.7075, 0.923, 0.5804], ["B", 0.8671, 0.3784, 0.4659], ["B", 0.2989, 0.9825, 0.5424], ["O", 0.7119, 0.0254, 0.955], ["O", 0.5563, 0.4274, 0.7465], ["N", 0.4331, 0.9475, 0.4508], ["O", 0.3414, 0.3869, 0.8318], ["O", 0.0016, 0.0298, 0.464], ["B", 0.9749, 0.6147, 0.6658], ["Ti", 0.9027, 0.8635, 0.4826], ["O", 0.1726, 0.9988, 0.7168], ["O", 0.6953, 0.6707, 0.7506], ["O", 0.8092, 0.8944, 0.6613], ["O", 0.1239, 0.6136, 0.4264], ["O", 0.0531, 0.3104, 0.8772], ["N", 0.8939, 0.865, 0.9785], ["O", 0.0398, 0.3662, 0.6848], ["O", 0.2676, 0.9461, 0.8015], ["O", 0.8465, 0.4277, 0.5037], ["O", 0.046, 0.6254, 0.9104], ["Ti", 0.1926, 0.7496, 0.5148], ["O", 0.7886, 0.0802, 0.6973], ["B", 0.544, 0.0354, 0.746], ["O", 0.8513, 0.1694, 0.5643], ["O", 0.8431, 0.4024, 0.9823], ["O", 0.0092, 0.9573, 0.7815], ["O", 0.0369, 0.5358, 0.6404], ["O", 0.5477, 0.1574, 0.736], ["O", 0.1068, 0.9567, 0.6495], ["B", 0.3798, 0.8694, 0.5996], ["B", 0.5165, 0.4918, 0.4921], ["B", 0.392, 0.9621, 0.8013], ["Ti", 0.6833, 0.5131, 0.7692], ["O", 0.7772, 0.7608, 0.4623], ["O", 0.7358, 0.5665, 0.5446], ["O", 0.8985, 0.8918, 0.4225], ["B", 0.7213, 0.6877, 0.5494], ["B", 0.9875, 0.6801, 0.8798], ["B", 0.5735, 0.6991, 0.6661], ["N", 0.6952, 0.2485, 0.6129], ["O", 0.9616, 0.2014, 0.8219], ["B", 0.113, 0.0337, 0.6824], ["O", 0.6977, 0.6769, 0.668], ["O", 0.0209, 0.7831, 0.8567], ["O", 0.4982, 0.8993, 0.5927], ["O", 0.8647, 0.8029, 0.8021], ["O", 0.8253, 0.4188, 0.9105], ["O", 0.5144, 0.3979, 0.8754], ["O", 0.5106, 0.7031, 0.9578], ["O", 0.2664, 0.6016, 0.5229], ["N", 0.0584, 0.0657, 0.5607], ["O", 0.4965, 0.2315, 0.8316], ["B", 0.9774, 0.3046, 0.8449], ["B", 0.0215, 0.2474, 0.7012], ["O", 0.0967, 0.1969, 0.5019], ["O", 0.2993, 0.5597, 0.6271], ["B", 0.9137, 0.7524, 0.8355], ["O", 0.8418, 0.8977, 0.7389], ["O", 0.5178, 0.2031, 0.9563], ["O", 0.6433, 0.9618, 0.736], ["O", 0.2739, 0.7775, 0.4563], ["Ti", 0.4846, 0.3028, 0.7201], ["N", 0.9791, 0.283, 0.9462], ["Ti", 0.9864, 0.4625, 0.7426], ["O", 0.4451, 0.9871, 0.7646], ["O", 0.1989, 0.5501, 0.8269], ["N", 0.8702, 0.6498, 0.8609], ["B", 0.8807, 0.3719, 0.9437], ["B", 0.7396, 0.4838, 0.5136], ["O", 0.2654, 0.0995, 0.5324], ["B", 0.9093, 0.8875, 0.7751], ["O", 0.3938, 0.7903, 0.8745], ["N", 0.1322, 0.151, 0.4274], ["O", 0.5843, 0.5735, 0.9061], ["O", 0.8199, 0.4174, 0.7583], ["O", 0.7075, 0.2612, 0.8182], ["O", 0.9429, 0.7251, 0.6489], ["O", 0.2491, 0.0057, 0.9547], ["O", 0.3714, 0.3738, 0.988], ["Ti", 0.5909, 0.0854, 0.9241], ["O", 0.8435, 0.0862, 0.6281], ["B", 0.6128, 0.2788, 0.6389], ["B", 0.1334, 0.5112, 0.7932], ["B", 0.811, 0.026, 0.6619], ["O", 0.0587, 0.1484, 0.6797], ["O", 0.6238, 0.1184, 0.43], ["B", 0.6061, 0.8513, 0.5789], ["O", 0.2928, 0.9561, 0.5855], ["O", 0.9539, 0.5874, 0.7051], ["O", 0.1324, 0.7895, 0.565], ["B", 0.1346, 0.6811, 0.9341], ["Ti", 0.1574, 0.0296, 0.7709], ["O", 0.6383, 0.4632, 0.4903], ["N", 0.3705, 0.5685, 0.8754], ["B", 0.8882, 0.8277, 0.6367], ["O", 0.2481, 0.7068, 0.9196], ["B", 0.0866, 0.425, 0.6507], ["O", 0.1043, 0.7063, 0.973], ["O", 0.9596, 0.4306, 0.444], ["O", 0.69, 0.5868, 0.9684], ["O", 0.3831, 0.8653, 0.9937], ["Ti", 0.0993, 0.9248, 0.5945], ["O", 0.5395, 0.7903, 0.6928], ["O", 0.1487, 0.1616, 0.9168], ["O", 0.7979, 0.2822, 0.4522], ["O", 0.2846, 0.4338, 0.5683], ["O", 0.0268, 0.5745, 0.7825], ["Ti", 0.8421, 0.24, 0.7844], ["B", 0.62, 0.2125, 0.8425], ["B", 0.334, 0.508, 0.5385], ["O", 0.7929, 0.0936, 0.7683], ["O", 0.4524, 0.4826, 0.5274], ["B", 0.1695, 0.1003, 0.9521], ["B", 0.7925, 0.1722, 0.6019], ["B", 0.4878, 0.5169, 0.886], ["O", 0.6498, 0.153, 0.8775], ["O", 0.6748, 0.5203, 0.8229], ["B", 0.0832, 0.1349, 0.4661], ["N", 0.1518, 0.4125, 0.7657], ["O", 0.8171, 0.769, 0.5422], ["B", 0.8209, 0.8837, 0.5638], ["B", 0.2259, 0.3051, 0.7594], ["O", 0.4611, 0.9577, 0.8356], ["O", 0.968, 0.2568, 0.738], ["O", 0.4951, 0.633, 0.6425], ["O", 0.8726, 0.9716, 0.5338], ["O", 0.3357, 0.7698, 0.6191], ["B", 0.3347, 0.6926, 0.8902], ["B", 0.3009, 0.5009, 0.8449], ["O", 0.3247, 0.3093, 0.7324], ["N", 0.3136, 0.8839, 0.5152], ["B", 0.5955, 0.6217, 0.9445], ["O", 0.116, 0.1331, 0.9882], ["O", 0.1807, 0.3795, 0.6287], ["O", 0.5275, 0.3112, 0.6645], ["B", 0.9272, 0.0775, 0.5527], ["O", 0.3381, 0.346, 0.4258], ["B", 0.4457, 0.9039, 0.8731], ["B", 0.142, 0.1256, 0.5333], ["B", 0.7695, 0.0173, 0.7349], ["Ti", 0.701, 0.7868, 0.7124], ["Ti", 0.7965, 0.4965, 0.8619], ["B", 0.4481, 0.337, 0.8461], ["B", 0.2557, 0.4593, 0.607], ["B", 0.3506, 0.8808, 0.4719], ["O", 0.1964, 0.1915, 0.7748], ["O", 0.0369, 0.7804, 0.4892], ["O", 0.4934, 0.9606, 0.9065], ["O", 0.9104, 0.4055, 0.8328], ["O", 0.612, 0.7328, 0.5647], ["O", 0.4611, 0.5238, 0.4567], ["B", 0.3789, 0.6547, 0.6294], ["O", 0.9176, 0.8738, 0.5982], ["B", 0.0595, 0.2498, 0.9133]]}, "definitions": "The barrier for holes is the channel's valence edge less the insulator's, and that for electrons is the insulator's conduction edge less the channel's. By our own rule, the glass's valence edge passes over one filled level for every 20 anions, which in oxides usually puts it 0.2 to 0.7 eV under the highest, and with nitrogen can put it further. Its conduction edge passes over up to as many empty levels that are spread over fewer than ten atoms.", "run_times": ["r²SCAN and HSE06 on the channel's crystal in our DFT code (8 atoms): 26 s on 16 vCPUs (Intel Xeon).", "melt, quench and vibrations of the glass with PET-MAD, 6 runs (126 atoms): 2,942 to 3,735 s each on 4 vCPUs (AMD EPYC).", "r²SCAN relaxation of the glass in our DFT code, 6 runs (126 atoms): 288 to 784 s each on 16 vCPUs (AMD EPYC, Intel Xeon).", "levels of the glass in our DFT code, once with HSE06 and twice with dielectric-dependent PBE0, 6 runs (126 atoms): 261 to 479 s each on 16 vCPUs (AMD EPYC, Intel Xeon).", "melt and quench of the insulator on the channel with PET-MAD, 10 runs (242 atoms): 743 to 1,336 s each on 16 vCPUs (AMD EPYC, Intel Xeon).", "r²SCAN relaxation of the stack in our DFT code, 10 runs (242 atoms): 150 to 382 s each on 16 vCPUs (AMD EPYC, Intel Xeon)."]}